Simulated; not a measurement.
{"formula": "Ca8Zn2Ga", "space_group": "C2/m", "property": "plasma frequency and Fermi velocity", "method": {"name": "r²SCAN", "program": "The DFT code and BoltzTraP2 26.3.1", "known_error": "In our tests on 28 metals, its plasma frequencies missed the measured ones by 13% in the median and were mostly too high, most of all in the magnets Fe and FeSn, at 1.7 and 2.6 times the measured."}, "notes": ["BoltzTraP2 interpolated the bands from 4016 irreducible k-points. The sums over the Fermi surface are at 300 K, without spin–orbit coupling. The plasma frequency is Drude's, unscreened. All electrons are taken to have one mean free path λ, which isn't calculated. Correlations that make electrons heavier are left out.", "These are the figures of the magnetic order that is given, and can change much with that order."], "caution": "The crystal's structure or ground state is in some doubt; see the notes after the results.", "values": {"plasma_frequency_eV": 2.01, "rms_fermi_velocity_1e5_m_per_s": 2.95, "resistivity_times_mean_free_path_1e-16_ohm_m2": 39.3, "lowest_plasma_frequency_eV": 1.81, "highest_plasma_frequency_eV": 2.2, "resistivity_times_mean_free_path_along_best_axis_1e-16_ohm_m2": 33.1, "resistivity_times_mean_free_path_along_worst_axis_1e-16_ohm_m2": 46.7, "spin_polarisation_of_current_percent": -85}, "structure": {"cell": {"a": 18.753, "b": 5.331, "c": 7.34, "beta": 108.38}, "sites": [["Ca", "4i", 0.094, 0, 0.444], ["Ca", "4i", 0.1674, 0, 0.9668], ["Ca", "4i", 0.2962, 0, 0.6846], ["Ca", "4i", 0.4684, 0, 0.2042], ["Zn", "4i", 0.318, 0, 0.2935], ["Ga", "2a", 0, 0, 0]], "relaxed_in": "r²SCAN", "starting_structure": "a calculated one from the Alexandria database"}, "ground_state": {"method": "r²SCAN", "program": "dft", "energy_above_hull_meV_per_atom": 27, "magnetic_order": "ferromagnetic"}, "notes_on_the_results": {"notes": ["The plasma frequency is 2.20 eV along b, 2.02 at 16° from [101] and 1.81 at 21° from c, with a root mean square of 2.01.", "The resistivity times λ is 33.1 × 10⁻¹⁶ Ω m² along b, 40.4 at 19° from the normal to the bc plane and 46.7 at 19° from c, with a harmonic mean of 39.3.", "The mean plasma frequency is 0.54 eV for the majority spin and 1.94 eV for the minority spin, which add in squares. In these sums the two spins have 0.04 and 0.52 states per eV and atom, with root-mean-square velocities of 2.89 and 2.95 × 10⁵ m/s. With one relaxation time, the current's spin polarisation is 85%, in favour of the minority spin.", "The remaining notes are on the crystal's structure and ground state.", "DFT often gives a metal weak moments that the real one lacks, so this one's may not be real."]}, "run_times": {"this_property": ["r²SCAN single point with band energies, 13 runs (11 atoms, 288 k-points, spin-polarised): from 54 s (bands at 70 k-points) to 2.2 min (bands at 1,004 k-points) on 16 vCPUs (AMD EPYC), summing to 20 min.", "BoltzTraP2, band interpolation and Boltzmann transport, 4 runs (11 atoms, 16 bands): from 4 s (176 irreducible k-points) to 16 s (1,352 irreducible k-points) on 4 vCPUs (AMD EPYC), summing to 31 s.", "BoltzTraP2, band interpolation and Boltzmann transport (11 atoms, 16 bands, 4,016 irreducible k-points): 54 s on 32 vCPUs (AMD EPYC).", "Together these used 5.8 vCPU-hours."]}}